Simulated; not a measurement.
{"formula": "Y9Mg3C2", "space_group": "P-3m1", "property": "relaxed structure and formation energy", "method": {"name": "r²SCAN", "program": "dft", "known_error": "On alloys and other crystals with few anions or none in our tests, it missed measured formation enthalpies by 0.05 eV per atom and volumes by 1.5% on average. Its competing phases and elements may have used any of our builds. Put on one zero, their energies agreed within 0.13 meV per atom in nine of ten, but about one magnetic run in fifty ended in another state."}, "notes": ["A learned potential took the relaxation's first steps, and DFT finished it. No distortion of lower symmetry was looked for, except any that an order of spins or orbitals brings, so the crystal may be unstable against one.", "The hull is built from a list of measured and predicted phases of these elements, in the same method. Most of those were relaxed by a learned potential and then loosely by DFT, which in a few left the potential's cell as it was.", "In our tests the cohesive energies of 22 transition metals missed by 0.4 eV per atom on average, and a compound carries its elements' errors in proportion.", "The states at the Fermi level are averaged over about 0.1 eV.", "A label such as Y1 counts that element's sites, in the structure's order.", "The formation energy is relative to hcp Y (ferromagnetic in r²SCAN, unlike the real metal; the moments lower that metal by about 40 meV per Y atom), hcp Mg and graphite.", "Our list of phases has no other structure of this formula, so none was compared."], "caution": "Some of these results are doubtful; see the notes after them.", "values": {"formation_energy_eV_per_atom": -0.232, "energy_above_hull_meV_per_atom": 2, "cohesive_energy_eV_per_atom": 4.33, "band_gap_eV": 0.0, "states_at_fermi_level_per_eV_per_atom": 0.92, "unenhanced_sommerfeld_coefficient_mJ_per_K2_per_mol_of_atoms": 2.16, "density_g_per_cm3": 3.96, "volume_Å3_per_atom": 26.9, "magnetic_order": "ferromagnetic", "kind_of_order_is_decided_in_this_method": false, "net_moment_μB_per_formula_unit": 1.82, "dimensions_of_bonding": 3, "is_polar": false, "nearest_neighbours_Å": {"Y–C": 2.4, "Y–Mg": 3.53}, "neighbours": {"Y1": "2 C at 2.53 Å (180° apart), 8 Y (4 at 3.48 and 4 at 3.54 Å) and 4 Mg (2 at 3.54 and 2 at 3.55 Å)", "Y2": "1 C at 2.40 Å, 8 Y at 3.43 to 3.67 Å and 4 Mg (1 at 3.53 and 3 at 3.54 Å)", "Mg1": "12 Y (6 at 3.53 and 6 at 3.54 Å) [cuboctahedron]", "Mg2": "12 Y (9 at 3.54 and 3 at 3.55 Å) [cuboctahedron]", "C": "6 Y (3 at 2.40 and 3 at 2.53 Å) [CY₆ octahedron]"}, "lowest_mixture_of_other_formulas": [{"formula": "Y4Mg2C", "space_group": "Cmmm", "share_of_atoms": 0.5, "formation_energy_eV_per_atom": -0.251, "structure_is_from": "OQMD"}, {"formula": "Y3MgC", "space_group": "Pm-3m", "share_of_atoms": 0.357, "formation_energy_eV_per_atom": -0.303, "structure_is_from": "Alexandria"}, {"formula": "Y", "share_of_atoms": 0.143}], "energy_above_that_mixture_meV_per_atom": 2}, "structure": {"cell": {"a": 7.08, "c": 8.676}, "sites": [["Y", "3e", 0.5, 0, 0], ["Y", "6i", 0.1717, 0.8283, 0.3268], ["Mg", "1a", 0, 0, 0], ["Mg", "2d", "1/3", "2/3", 0.6655], ["C", "2d", "1/3", "2/3", 0.1711]], "relaxed_in": "r²SCAN", "before_relaxation": {"source": "a guess, made by putting other elements into another crystal's structure, and relaxing or resizing it with learned potentials", "space_group": "P-3m1", "cell": {"a": 7.03, "c": 8.619}, "sites": [["Y", "3e", 0.5, 0, 0], ["Y", "6i", 0.1709, 0.8291, 0.3275], ["Mg", "1a", 0, 0, 0], ["Mg", "2d", "1/3", "2/3", 0.6646], ["C", "2d", "1/3", "2/3", 0.1707]]}}, "notes_on_the_results": {"notes": ["The relaxed crystal is itself among the listed phases, one built by analogy with a form of Y₉In₃C₂.", "The magnetic order is undecided, since a rougher run with opposed spins, which are slight within the atomic spheres, ended near or below parallel spins and wasn't followed up. DFT often gives a metal weak moments that the real one lacks, so this one's may not be real."]}, "run_times": {"relaxation_and_ground_state": ["The learned potential PET-MAD, first guess at the structure, which DFT may not use (14 atoms): 16 s on 4 vCPUs (AMD EPYC).", "r²SCAN single point, 2 runs (14 atoms): 10 s (144 k-points, light settings) and 19 s (36 k-points, spin-polarised) on 4 vCPUs (AMD EPYC).", "r²SCAN single point, 9 runs: from 10 s (14 atoms, 288 k-points) to 54 s (14 atoms, 144 k-points, spin-polarised, light settings) on 16 vCPUs (AMD EPYC), summing to 3.5 min.", "r²SCAN relaxation (14 atoms, 135 k-points, spin-polarised, 4 steps): 25 s on 16 vCPUs (AMD EPYC).", "r²SCAN single point with band energies (14 atoms, 288 k-points, bands at 104 k-points, spin-polarised): 47 s on 16 vCPUs (AMD EPYC).", "Together these used 78 vCPU-minutes."]}}